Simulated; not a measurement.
{"formula": "Li6PbI8", "space_group": "Fm-3m", "property": "refractive index and optical absorption", "method": {"name": "r²SCAN with spin–orbit coupling, by independent particles, with the shift that would give HSE06's gap without the coupling, and without excitons, local fields or phonons", "program": "dft", "known_error": "In our tests it missed 15 measured gaps of compounds of Tl, Pb or Bi by 0.4 eV on average, mostly too low, and eight refractive indices were 4% too high."}, "notes": ["Each transition is smeared by 0.1 eV, which limits how well an onset is placed.", "In our tests on five halides of Tl or Pb, HSE06's gap with the coupling was 0.4 to 1.0 eV narrower than the measured one.", "The remaining notes are on the crystal's structure and ground state.", "Without spin–orbit coupling, the gap in r²SCAN+rVV10 of a halide of Tl or Pb is typically about 10% too narrow.", "With spin–orbit coupling a gap in r²SCAN+rVV10 is usually too narrow, so it needn't be nearer the real one than the gap without."], "structure": {"cell": {"a": 12.132}, "sites": [["Li", "24d", 0, 0.25, 0.25], ["Pb", "4a", 0, 0, 0], ["I", "8c", 0.25, 0.25, 0.25], ["I", "24e", 0.2608, 0, 0]], "relaxed_in": "r²SCAN+rVV10", "starting_structure": "a calculated one from the Alexandria database"}, "values": {"refractive_index_at_long_wavelengths": 2.17, "electronic_permittivity": 4.69, "refractive_index_at_589_nm": 2.28, "abbe_number": 12, "onset_of_direct_absorption_at_1_per_μm_eV": 3.51, "onset_above_band_gap_eV": 0.42, "onset_of_direct_absorption_at_10_per_μm_eV": 3.51, "direct_absorption_at_589_nm_per_μm": 0, "efficiency_of_an_ideal_solar_cell_0.5_μm_thick_by_direct_absorption_percent": 1.1}, "ground_state": {"method": "r²SCAN+rVV10", "program": "dft", "energy_above_hull_meV_per_atom": 15, "magnetic_order": "none"}, "notes_on_the_results": {"notes": ["Every transition is moved up by 0.36 eV, which without the coupling would make the least direct gap 4.04 eV, as in HSE06. The coupling narrows r²SCAN's least direct gap by 0.53 eV, to 3.15 eV, which the shift makes 3.51 eV. It narrows r²SCAN's band gap by 0.59 eV, and the same change turns the 3.68 eV in HSE06 into 3.09 eV.", "Up to 11 eV, the mean ε₂, smoothed by 0.1 eV, has a peak of 9.5 at 6.9 eV.", "Sunlight (AM1.5G) offers 1.4 mA/cm² above the band gap of 3.09 eV, of which a film 500 nm thick on a mirror, with no reflection at its front, absorbs 0.4 by direct transitions. With only the radiative loss of a perfect absorber with that gap, a film's efficiency would be 1.1%. With so indirect a gap a real film also absorbs with a phonon's help, as silicon does, and could be far more efficient.", "Without the coupling, by the same functional and shift, absorption would reach 1 per μm at 4.04 eV, which is 0.36 eV above its band gap of 3.68 eV; the index at 589 nm would be 2.23; the Abbe number would be 16.8; a film's efficiency would be 0.0%."]}, "run_times": {"this_property": ["r²SCAN single point, 2 runs (15 atoms): 8 s (3×3×3 k-mesh) and 16 s (5×5×5 k-mesh) on 4 vCPUs (Intel Xeon).", "r²SCAN single point with band energies, 3 runs (15 atoms, 3×3×3 k-mesh): from 14 s (bands at 7 k-points) to 29 s (bands at 21 k-points) on 4 vCPUs (Intel Xeon), summing to 65 s.", "HSE06 single point with band energies (15 atoms, 16 k-points, bands at 2 k-points): 29 s on 16 vCPUs (Intel Xeon).", "r²SCAN+SOC single point with band energies (15 atoms, 3×3×3 k-mesh, with a search for the band edges over many further k-points): 19 s on 16 vCPUs (Intel Xeon).", "r²SCAN+SOC single point with independent-particle optics (15 atoms, 4×4×4 k-mesh, 20×20×20 k-mesh for the optics, 326 bands): 14 min on 16 vCPUs (Intel Xeon).", "r²SCAN single point with independent-particle optics (15 atoms, 4×4×4 k-mesh, 20×20×20 k-mesh for the optics, 163 bands): 1.7 min on 16 vCPUs (Intel Xeon).", "r²SCAN single point with independent-particle optics (15 atoms, 4×4×4 k-mesh, 163 bands, k·p interpolation between the k-points): 83 s on 4 vCPUs (Intel Xeon).", "Together these used 4.5 vCPU-hours."]}}